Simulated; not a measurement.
{"formula": "V2FeCoIr2Al2", "space_group": "P-4m2", "property": "plasma frequency and Fermi velocity", "method": {"name": "r²SCAN", "program": "The DFT code and BoltzTraP2 26.3.1", "known_error": "In our tests on 28 metals, its plasma frequencies missed the measured ones by 13% in the median and were mostly too high, most of all in the magnets Fe and FeSn, at 1.7 and 2.6 times the measured."}, "notes": ["BoltzTraP2 interpolated the bands from 189 irreducible k-points. The sums over the Fermi surface are at 300 K, without spin–orbit coupling. The plasma frequency is Drude's, unscreened. All electrons are taken to have one mean free path λ, which isn't calculated. Correlations that make electrons heavier are left out.", "These are the figures of the magnetic order that is given, and can change much with that order.", "The remaining notes are on the crystal's structure and ground state.", "r²SCAN puts the magnetic metals Cr, Fe and Co too low in energy beside many of their compounds, so one that has been made can seem unstable, most of all where that element is among its competing phases.", "r²SCAN can give a metal moments that are too large, or that the real one lacks, and can choose the wrong order."], "caution": "The crystal's structure or ground state is in some doubt; see the notes after the results.", "values": {"plasma_frequency_eV": 2.89, "rms_fermi_velocity_1e5_m_per_s": 2.83, "resistivity_times_mean_free_path_1e-16_ohm_m2": 17.6, "lowest_plasma_frequency_eV": 2.85, "highest_plasma_frequency_eV": 2.97, "resistivity_times_mean_free_path_along_best_axis_1e-16_ohm_m2": 16.8, "resistivity_times_mean_free_path_along_worst_axis_1e-16_ohm_m2": 18.0, "spin_polarisation_of_current_percent": 26}, "structure": {"cell": {"a": 4.189, "c": 5.932}, "sites": [["V", "2g", 0, 0.5, 0.2444], ["Fe", "1a", 0, 0, 0], ["Co", "1c", 0.5, 0.5, 0.5], ["Ir", "1b", 0.5, 0.5, 0], ["Ir", "1d", 0, 0, 0.5], ["Al", "2g", 0, 0.5, 0.7449]], "relaxed_in": "r²SCAN", "starting_structure": "a calculated one from the Open Quantum Materials Database"}, "ground_state": {"method": "r²SCAN", "program": "dft", "energy_above_hull_meV_per_atom": 43, "magnetic_order": "ferrimagnetic", "kind_of_order_is_decided_in_this_method": false}, "notes_on_the_results": {"notes": ["The plasma frequency is 2.85 eV in the ab plane and 2.97 along c, with a root mean square of 2.89.", "The resistivity times λ is 18.0 × 10⁻¹⁶ Ω m² in the ab plane and 16.8 along c, with a harmonic mean of 17.6.", "The mean plasma frequency is 2.29 eV for the majority spin and 1.76 eV for the minority spin, which add in squares. In these sums the two spins have 0.28 and 0.24 states per eV and atom, with root-mean-square velocities of 3.04 and 2.55 × 10⁵ m/s. With one relaxation time, the current's spin polarisation is 26%, in favour of the majority spin.", "The remaining notes are on the crystal's structure and ground state.", "The magnetic order is undecided, since the lowest states are too close to rank with confidence."]}, "run_times": {"this_property": ["r²SCAN single point with band energies, 3 runs (8 atoms, 864 k-points, spin-polarised): from 18 s (bands at 189 k-points) to 34 s (bands at 320 k-points) on 16 vCPUs, summing to 82 s.", "BoltzTraP2, band interpolation and Boltzmann transport, 2 runs (8 atoms, 11 bands): 6 s (84 irreducible k-points) and 6 s (189 irreducible k-points) on 4 vCPUs (AMD EPYC).", "Together these used 23 vCPU-minutes."]}}